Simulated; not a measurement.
{"formula": "BaCu2O2", "space_group": "I4_1/amd", "property": "point defect", "of": {"defect": "F on O's site"}, "method": {"name": "HSE06 supercell at one k-point, with the atoms held where r²SCAN left them after a search in PBEsol, and corrected for its size", "program": "VASP 6.6.1, with our DFT code for the band gap and the permittivities, and pydefect 0.10.1 for the correction", "known_error": "Twenty donors' levels were 0.13 eV from measured ones on average, but the eight deeper than 0.1 eV were 0.3 off and the worst 1.2."}, "notes": ["Charges from +1 to −1 were calculated, in a supercell of 50 atoms whose images lie 10.0 Å apart. There, at one mean-value k-point, away from Γ, VASP relaxed ten defect structures with PBEsol, and then, with r²SCAN, the best at each charge that the defect held. A relaxation stops, often at its first step in the second functional, once it is predicted to gain under 4 meV more in the first or 8 meV in the second, and that gain is counted. One that runs out of steps may have up to 50 meV left. The size correction (after Kumagai and Oba) uses a static permittivity of 11.0 to 16.5 by axis.", "Only the nearest neighbours are listed, so longer bonds may be left out.", "The remaining notes are on the crystal's structure and ground state.", "r²SCAN puts Cu's and Ag's filled d levels too high, so such a compound's gap is typically 0.8 to 1.5 eV too narrow, and can close."], "caution": "Some of these results are doubtful; see the notes after them.", "structure": {"origin_choice": 2, "cell": {"a": 5.729, "c": 10.033}, "sites": [["Ba", "4a", 0, 0.75, 0.125], ["Cu", "8d", 0, 0, 0.5], ["O", "8e", 0, 0.25, 0.1372]], "relaxed_in": "r²SCAN", "starting_structure": "a measured one from the Crystallography Open Database"}, "values": {"host_band_gap_eV": 2.58, "stable_charges": [1, 0, -1], "transition_levels": [{"charges": "+1/0", "above_valence_band_eV": 1.81, "below_conduction_band_eV": 0.78}, {"charges": "0/-1", "above_valence_band_eV": 1.95, "below_conduction_band_eV": 0.63}]}, "ground_state": {"method": "r²SCAN", "program": "our DFT code", "energy_above_hull_meV_per_atom": 0, "magnetic_order": "none"}, "notes_on_the_results": {"notes": ["VASP then ran HSE06 on three of the defect's structures and on the perfect cell, with the atoms held. Those are the states that were stable in r²SCAN or might become so, and the hybrid hasn't tested any other charge. The valence-band top is the perfect cell's highest level, moved by r²SCAN's step from its k-point to the true top, and the gap of 2.6 eV is HSE06's by our DFT code.", "As the Fermi level rises through the gap, the defect's charge goes from +1 to 0, then −1. (+1/0) lies 1.81 eV above the valence-band top and 0.78 eV below the conduction-band bottom. (0/−1) lies 1.95 eV above the valence-band top and 0.63 eV below the conduction-band bottom.", "Counting from the valence-band top, the study from r²SCAN's energies, in the same gap, has (+1/0) at 1.70 eV; (0/−1) at 1.94 eV.", "At a charge of +1, it has 2 Cu at 1.92 to 2.03 Å and 1 Ba at 2.76 Å, where O had 2 Cu at 1.83 Å and 1 Ba at 2.63 Å. At a charge of 0, with one unpaired electron and 67% of the atoms' spin on four Cu, it has 1 Cu at 2.19 Å and 3 Ba at 2.51 to 2.80 Å, where O had 2 Cu at 1.83 Å and 3 Ba at 2.63 to 2.87 Å, and lies 0.6 Å off the site, and 2 Cu atoms have moved 0.8 to 0.9 Å off their sites. At a charge of −1, it has 3 Cu at 2.38 to 2.67 Å and 3 Ba at 2.48 to 2.79 Å, where O had 2 Cu at 1.83 Å and 3 Ba at 2.63 to 2.87 Å, and lies 1.0 Å off the site, and 2 Cu atoms have moved 0.7 Å off their sites.", "The charge 0 is stable by only 0.07 eV, which is within this method's error, so it may not be stable at all. HSE06 often makes so wide a gap too narrow, by a few tenths of an eV or, in the widest, by over 2 eV, so levels may lie further from one edge or both than is given, and one just inside the true gap may be missed."]}, "run_times": {"this_property": ["Our DFT code, r²SCAN single point (10 atoms, 75 k-points): 9 s on 4 vCPUs (Intel Xeon Platinum 8259CL).", "Our DFT code, HSE06 single point (10 atoms, 75 k-points): 19 s on 16 vCPUs (AMD EPYC).", "Our DFT code, r²SCAN single point with band energies (10 atoms, 5×5×5 k-mesh, bands at 4 k-points): 8 s on 4 vCPUs (AMD EPYC).", "Our DFT code, r²SCAN DFPT Γ-point phonons, permittivity and Born charges with their ground state (10 atoms, 5×5×5 k-mesh, 5×5×5 k-mesh for the density and further k-points of its own for the field's response): 31 s on 16 vCPUs (AMD EPYC).", "pydefect, finite-size charge corrections, 11 runs: 2 to 3 s each on 4 vCPUs (AMD EPYC), summing to 27 s.", "Its runs, timed or not, include those on the perfect crystal, and the semilocal search for the defect's structures."]}}